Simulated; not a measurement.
{"formula": "Sc5TiCu4", "space_group": "P4/mmm", "property": "magnetic ground state among collinear orders", "method": {"name": "r²SCAN", "program": "dft", "known_error": "On metals with no moment on V to Ni or in an f shell in our tests, it told rightly whether a magnet has a net moment or is an antiferromagnet in 4 of 7, gave moments to 7 of 18 that have no magnetic order, and made weak magnets' moments several times too large. Its competing phases and elements may have used any of our builds. Put on one zero, their energies agreed within 0.13 meV per atom in nine of ten, but about one magnetic run in fifty ended in another state."}, "notes": ["The moments are spins alone, and a site's is that within a sphere whose radius is about 0.4 of its atom's shortest bond.", "r²SCAN can give a metal moments that are too large, or that the real one lacks, and can choose the wrong order."], "caution": "Some of these results are doubtful; see the notes after them.", "structure": {"cell": {"a": 3.215, "c": 17.253}, "sites": [["Sc", "1a", 0, 0, 0], ["Sc", "2g", 0, 0, 0.1892], ["Sc", "2g", 0, 0, 0.3797], ["Ti", "1d", 0.5, 0.5, 0.5], ["Cu", "2h", 0.5, 0.5, 0.0938], ["Cu", "2h", 0.5, 0.5, 0.2842]], "relaxed_in": "r²SCAN", "starting_structure": "a calculated one from the Alexandria database"}, "values": {"magnetic_order": "antiferromagnetic", "kind_of_order_is_decided_in_this_method": true, "net_moment_μB_per_formula_unit": 0.0, "site_moments_μB": {"Ti": [1.29, -1.29]}, "list_of_orders": [{"order": "the ground state's order (spins opposed in all of the Ti–Ti pairs at 3.20 Å and none at 17.27 Å)", "energy_meV_per_magnetic_atom": -136}, {"order": "spins opposed in all of the Ti–Ti pairs at 3.20 Å and all at 17.27 Å", "energy_meV_per_magnetic_atom": -128}, {"order": "spins opposed in half of the Ti–Ti pairs at 3.20 Å and all at 17.27 Å (1.0 μB on Ti)", "energy_meV_per_magnetic_atom": -42}, {"order": "no moments", "energy_meV_per_magnetic_atom": 0}]}, "ground_state": {"method": "r²SCAN", "program": "dft", "energy_above_hull_meV_per_atom": 37}, "notes_on_the_results": {"notes": ["By their coarse meshes of k-points, the list's energies can be several meV off.", "Spins are opposed in all of the Ti–Ti pairs at 3.22 Å and in none at 4.55 Å. The spins form alternating (110) layers, 2.3 Å apart.", "This is the lowest state found from 13 collinear starts. The list's distances and energies, per Ti, are from rougher runs with fewer k-points, on the structure relaxed from parallel spins. With the two compared states relaxed and with the full k-points, this state lies 136 meV per Ti below the state without moments."]}}